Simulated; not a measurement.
{"formula": "Pd6Ag5Al", "space_group": "Cmmm", "property": "relaxed structure and formation energy", "method": {"name": "r²SCAN", "program": "dft", "known_error": "On alloys and other crystals with few anions or none in our tests, it missed measured formation enthalpies by 0.05 eV per atom and volumes by 1.5% on average. Its competing phases and elements may have used any of our builds. Put on one zero, their energies agreed within 0.13 meV per atom in nine of ten, but about one magnetic run in fifty ended in another state."}, "notes": ["A learned potential took the relaxation's first steps, and DFT finished it. No distortion of lower symmetry was looked for, except any that an order of spins or orbitals brings, so the crystal may be unstable against one.", "The hull is built from a list of measured and predicted phases of these elements, in the same method. Most of those were relaxed by a learned potential and then loosely by DFT, which in a few left the potential's cell as it was.", "In our tests the cohesive energies of 22 transition metals missed by 0.4 eV per atom on average, and a compound carries its elements' errors in proportion.", "The states at the Fermi level are averaged over about 0.1 eV.", "A label such as Pd1 counts that element's sites, in the structure's order.", "The formation energy is relative to fcc Pd (ferromagnetic in r²SCAN, unlike the real metal; the moments lower that metal by about 10 meV per Pd atom), fcc Ag and fcc Al.", "Our list of phases has no other structure of this formula, so none was compared."], "structure": {"cell": {"a": 4.44, "b": 13.343, "c": 6.389}, "sites": [["Pd", "4k", 0, 0, 0.2715], ["Pd", "8n", 0, 0.3445, 0.261], ["Ag", "2b", 0.5, 0, 0], ["Ag", "4i", 0, 0.1699, 0], ["Ag", "4j", 0, 0.1744, 0.5], ["Al", "2c", 0.5, 0, 0.5]], "relaxed_in": "r²SCAN", "before_relaxation": {"source": "a calculated one from the Alexandria database", "space_group": "Cmmm", "cell": {"a": 4.515, "b": 13.581, "c": 6.383}, "sites": [["Pd", "4k", 0, 0, 0.2715], ["Pd", "8n", 0, 0.345, 0.2615], ["Ag", "2b", 0.5, 0, 0], ["Ag", "4i", 0, 0.17, 0], ["Ag", "4j", 0, 0.1746, 0.5], ["Al", "2c", 0.5, 0, 0.5]]}}, "values": {"formation_energy_eV_per_atom": -0.246, "energy_above_hull_meV_per_atom": 22, "cohesive_energy_eV_per_atom": 3.79, "band_gap_eV": 0.0, "states_at_fermi_level_per_eV_per_atom": 0.2, "unenhanced_sommerfeld_coefficient_mJ_per_K2_per_mol_of_atoms": 0.47, "density_g_per_cm3": 10.57, "volume_Å3_per_atom": 15.77, "magnetic_order": "none", "dimensions_of_bonding": 3, "is_polar": false, "nearest_neighbours_Å": {"Pd–Al": 2.58, "Pd–Ag": 2.66}, "neighbours": {"Pd1": "2 Al at 2.66 Å, 6 Ag (2 at 2.75, 2 at 2.82 and 2 at 2.85 Å) and 5 Pd (1 at 2.92 and 4 at 3.04 Å)", "Pd2": "1 Al at 2.58 Å, 7 Ag at 2.66 to 2.87 Å and 3 Pd (2 at 3.04 and 1 at 3.05 Å)", "Ag1": "8 Pd (4 at 2.66 and 4 at 2.82 Å) and 4 Ag at 3.17 Å", "Ag2": "8 Pd (4 at 2.78, 2 at 2.85 and 2 at 2.87 Å) and 6 Ag (2 at 3.08, 2 at 3.17 and 2 at 3.20 Å)", "Ag3": "8 Pd (4 at 2.71, 2 at 2.74 and 2 at 2.75 Å) and 4 Ag (2 at 3.00 and 2 at 3.20 Å)", "Al": "8 Pd (4 at 2.58 and 4 at 2.66 Å) [cube]"}, "shortest_distances_of_other_pairs_Å": {"Ag–Al": 3.19}, "lowest_mixture_of_other_formulas": [{"formula": "PdAg3", "space_group": "P4/mmm", "share_of_atoms": 0.556, "formation_energy_eV_per_atom": -0.075, "structure_is_by_analogy": true}, {"formula": "Pd5Al", "space_group": "Pnma", "share_of_atoms": 0.361, "formation_energy_eV_per_atom": -0.463, "structure_is_from": "the Materials Project"}, {"formula": "Pd13Al5", "space_group": "C2/m", "share_of_atoms": 0.083, "formation_energy_eV_per_atom": -0.714, "structure_is_by_analogy": true}], "energy_above_that_mixture_meV_per_atom": 22}, "notes_on_the_results": {"notes": ["No lower state came from starting with parallel spins."]}, "run_times": {"relaxation_and_ground_state": ["The learned potential PET-MAD, first guess at the structure, which DFT may not use (12 atoms): 18 s on 4 vCPUs (Intel Xeon).", "r²SCAN single point, 4 runs (12 atoms): from 16 s (162 k-points, light settings) to 26 s (162 k-points, spin-polarised, light settings) on 4 vCPUs, summing to 89 s.", "r²SCAN single point (12 atoms, 480 k-points): 12 s on 16 vCPUs (AMD EPYC).", "r²SCAN relaxation (12 atoms, 192 k-points, 5 steps): 10 s on 16 vCPUs (AMD EPYC).", "r²SCAN single point with band energies (12 atoms, 216 k-points, bands at 214 k-points): 14 s on 16 vCPUs (Intel Xeon).", "Together these used 17 vCPU-minutes."]}}